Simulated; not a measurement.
{"formula": "Y12Cu5Sn", "space_group": "Immm", "property": "relaxed structure and formation energy", "method": {"name": "r²SCAN", "program": "dft", "known_error": "On alloys and other crystals with few anions or none in our tests, it missed measured formation enthalpies by 0.05 eV per atom and volumes by 1.5% on average. Its competing phases and elements may have used any of our builds. Put on one zero, their energies agreed within 0.13 meV per atom in nine of ten, but about one magnetic run in fifty ended in another state."}, "notes": ["A learned potential took the relaxation's first steps, and DFT finished it. No distortion of lower symmetry was looked for, except any that an order of spins or orbitals brings, so the crystal may be unstable against one.", "The values with spin–orbit coupling rest on a further run, with no atom moved and the spins started along c. All the others leave it out.", "The hull is built from a list of measured and predicted phases of these elements, in the same method. Most of those were relaxed by a learned potential and then loosely by DFT, which in a few left the potential's cell as it was.", "In our tests the cohesive energies of 22 transition metals missed by 0.4 eV per atom on average, and a compound carries its elements' errors in proportion.", "The states at the Fermi level are averaged over about 0.1 eV.", "A label such as Y1 counts that element's sites, in the structure's order.", "The formation energy is relative to hcp Y (ferromagnetic in r²SCAN, unlike the real metal; the moments lower that metal by about 40 meV per Y atom), fcc Cu and grey Sn.", "Our list of phases has no other structure of this formula, so none was compared.", "r²SCAN puts grey tin, the reference for Sn, about 0.1 eV per atom too far below white tin, the metal (against the real difference in Mehl et al., arXiv:2010.07168). So a metal's formation energy can be about 0.1 eV too high for each Sn atom, as our fit to measured intermetallics also finds, with a wide scatter. That changes its energy above the hull only where elemental Sn is a competing phase."], "caution": "Some of these results are doubtful; see the notes after them.", "structure": {"cell": {"a": 9.491, "b": 9.719, "c": 10.139}, "sites": [["Y", "8l", 0, 0.1928, 0.2211], ["Y", "8m", 0.3039, 0, 0.3211], ["Y", "8n", 0.2857, 0.1801, 0], ["Cu", "2a", 0, 0, 0], ["Cu", "4g", 0, 0.3623, 0], ["Cu", "4j", 0.5, 0, 0.1206], ["Sn", "2c", 0.5, 0.5, 0]], "relaxed_in": "r²SCAN", "before_relaxation": {"source": "a calculated one from the Alexandria database", "space_group": "Immm", "cell": {"a": 9.479, "b": 9.694, "c": 10.199}, "sites": [["Y", "8l", 0, 0.1911, 0.2278], ["Y", "8m", 0.3041, 0, 0.3208], ["Y", "8n", 0.2809, 0.1804, 0], ["Cu", "2a", 0, 0, 0], ["Cu", "4g", 0, 0.3567, 0], ["Cu", "4j", 0.5, 0, 0.1199], ["Sn", "2c", 0.5, 0.5, 0]]}}, "values": {"formation_energy_eV_per_atom": -0.246, "energy_above_hull_meV_per_atom": 17, "cohesive_energy_eV_per_atom": 4.26, "band_gap_eV": 0.0, "states_at_fermi_level_per_eV_per_atom": 0.72, "unenhanced_sommerfeld_coefficient_mJ_per_K2_per_mol_of_atoms": 1.69, "density_g_per_cm3": 5.34, "volume_Å3_per_atom": 25.98, "magnetic_order": "ferromagnetic", "kind_of_order_is_decided_in_this_method": false, "net_moment_μB_per_formula_unit": 0.75, "formation_energy_with_spin_orbit_eV_per_atom": -0.246, "band_gap_with_spin_orbit_eV": 0.0, "states_at_fermi_level_with_spin_orbit_per_eV_per_atom": 0.72, "dimensions_of_bonding": 3, "is_polar": false, "nearest_neighbours_Å": {"Cu–Cu": 2.44, "Y–Cu": 2.76, "Y–Sn": 3.39}, "neighbours": {"Y1": "3 Cu (1 at 2.78, 1 at 2.92 and 1 at 3.39 Å, the nearest two 76° apart), 1 Sn at 3.39 Å and 9 Y at 3.52 to 3.75 Å", "Y2": "3 Cu (1 at 2.76 and 2 at 2.92 Å), 1 Sn at 3.41 Å and 10 Y at 3.54 to 3.72 Å", "Y3": "4 Cu (2 at 2.95, 1 at 3.23 and 1 at 3.24 Å), 9 Y (1 at 3.50, 2 at 3.52 and 6 at 3.70 Å) and 1 Sn at 3.72 Å", "Cu1": "8 Y (4 at 2.92 and 4 at 3.23 Å)", "Cu2": "1 Cu at 2.68 Å and 8 Y (2 at 2.78, 4 at 2.92 and 2 at 3.24 Å)", "Cu3": "1 Cu at 2.44 Å and 8 Y (2 at 2.76, 4 at 2.95 and 2 at 3.39 Å)", "Sn": "12 Y (4 at 3.39, 4 at 3.41 and 4 at 3.72 Å) [icosahedron]"}, "lowest_mixture_of_other_formulas": [{"formula": "YCu", "space_group": "Pnma", "share_of_atoms": 0.556, "formation_energy_eV_per_atom": -0.242, "structure_is_from": "the Materials Project"}, {"formula": "Y", "share_of_atoms": 0.296}, {"formula": "Y5Sn3", "space_group": "P6_3/mcm", "share_of_atoms": 0.148, "formation_energy_eV_per_atom": -0.866, "structure_is_from": "the Materials Project"}], "energy_above_that_mixture_meV_per_atom": 17}, "notes_on_the_results": {"notes": ["Its moments are too faint for the states to be ranked, so the kind of order isn't decided.", "The relaxed crystal is itself among the listed phases, one from Alexandria.", "DFT often gives a metal weak moments that the real one lacks, so this one's may not be real."]}, "run_times": {"relaxation_and_ground_state": ["The learned potential PET-MAD, first guess at the structure, which DFT may not use (18 atoms): 17 s on 4 vCPUs (AMD EPYC).", "r²SCAN single point, 2 runs (18 atoms): 20 s (72 k-points, light settings) and 71 s (3×3×3 k-mesh, spin-polarised) on 4 vCPUs (AMD EPYC).", "r²SCAN single point, 9 runs (18 atoms, spin-polarised): from 16 s to 1.8 min (both of those: 72 k-points, light settings) on 16 vCPUs (AMD EPYC), summing to 7.6 min.", "r²SCAN relaxation (18 atoms, 96 k-points, spin-polarised, 5 steps): 63 s on 16 vCPUs (AMD EPYC).", "r²SCAN single point with band energies (18 atoms, 192 k-points, bands at 107 k-points, spin-polarised): 1.9 min on 16 vCPUs (AMD EPYC).", "r²SCAN single point with density of states (18 atoms, 45 k-points, 360-point k-mesh for the density of states, spin-polarised): 47 s on 16 vCPUs (AMD EPYC).", "r²SCAN+SOC single point with density of states (18 atoms, 45 k-points, 360-point k-mesh for the density of states): 2.7 min on 16 vCPUs (AMD EPYC).", "Together these used 3.9 vCPU-hours."]}}